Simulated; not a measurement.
{"formula": "Ba4ONF2", "space_group": "P2/m", "property": "relaxed structure and formation energy", "method": {"name": "r²SCAN", "program": "dft", "known_error": "On oxides and halides in our tests, it missed measured formation enthalpies by 0.07 eV per atom and volumes by 1% on average. Its competing phases and elements may have used any of our builds. Put on one zero, their energies agreed within 0.13 meV per atom in nine of ten, but about one magnetic run in fifty ended in another state."}, "notes": ["A learned potential took the relaxation's first steps, and DFT finished it. No distortion of lower symmetry was looked for, except any that an order of spins or orbitals brings, so the crystal may be unstable against one.", "The hull is built from a list of measured and predicted phases of these elements, in the same method. Most of those were relaxed by a learned potential and then loosely by DFT, which in a few left the potential's cell as it was.", "The states at the Fermi level are averaged over about 0.1 eV.", "A label such as Ba1 counts that element's sites, in the structure's order.", "The formation energy is relative to bcc Ba, O₂ molecules, N₂ molecules and F₂ molecules.", "Our list of phases has no other structure of this formula, so none was compared."], "structure": {"cell": {"a": 6.81, "b": 3.952, "c": 6.898, "beta": 109.14}, "sites": [["Ba", "2m", 0.2566, 0, 0.7667], ["Ba", "2n", 0.2462, 0.5, 0.2294], ["O", "1a", 0, 0, 0], ["N", "1e", 0.5, 0.5, 0], ["F", "1f", 0, 0.5, 0.5], ["F", "1g", 0.5, 0, 0.5]], "relaxed_in": "r²SCAN", "before_relaxation": {"source": "a calculated one from the Alexandria database", "space_group": "P2/m", "cell": {"a": 6.901, "b": 4.001, "c": 7.032, "beta": 109.21}, "sites": [["Ba", "2m", 0.2577, 0, 0.7685], ["Ba", "2n", 0.2457, 0.5, 0.2276], ["O", "1a", 0, 0, 0], ["N", "1e", 0.5, 0.5, 0], ["F", "1f", 0, 0.5, 0.5], ["F", "1g", 0.5, 0, 0.5]]}}, "values": {"formation_energy_eV_per_atom": -2.411, "energy_above_hull_meV_per_atom": 69, "cohesive_energy_eV_per_atom": 4.6, "band_gap_eV": 0.0, "states_at_fermi_level_per_eV_per_atom": 0.25, "unenhanced_sommerfeld_coefficient_mJ_per_K2_per_mol_of_atoms": 0.58, "density_g_per_cm3": 5.84, "volume_Å3_per_atom": 21.92, "magnetic_order": "none", "dimensions_of_bonding": 3, "is_polar": false, "nearest_neighbours_Å": {"Ba–N": 2.7, "Ba–O": 2.74, "Ba–F": 2.85}, "neighbours": {"Ba1": "1 O at 2.74 Å, 2 N at 2.74 Å and 3 F (1 at 2.85 and 2 at 2.87 Å) [BaON₂F₃ octahedron]", "Ba2": "1 N at 2.70 Å, 2 O at 2.74 Å and 3 F (2 at 2.87 and 1 at 2.89 Å) [BaNO₂F₃ octahedron, angles 86 to 93°]", "O": "6 Ba at 2.74 Å", "N": "6 Ba (2 at 2.70 and 4 at 2.74 Å)", "F1": "6 Ba (4 at 2.87 and 2 at 2.89 Å)", "F2": "6 Ba (2 at 2.85 and 4 at 2.87 Å)"}, "shortest_distances_of_other_pairs_Å": {"Ba–Ba": 3.77}, "lowest_mixture_of_other_formulas": [{"formula": "BaF2", "space_group": "Fm-3m", "share_of_atoms": 0.375, "formation_energy_eV_per_atom": -4.183, "structure_is_from": "the Materials Project"}, {"formula": "Ba2N", "space_group": "R-3m", "share_of_atoms": 0.375, "formation_energy_eV_per_atom": -0.59, "structure_is_from": "the Materials Project"}, {"formula": "BaO", "space_group": "Fm-3m", "share_of_atoms": 0.25, "formation_energy_eV_per_atom": -2.759, "structure_is_from": "the Materials Project"}], "energy_above_that_mixture_meV_per_atom": 69}, "notes_on_the_results": {"notes": ["Through its 1 O, 2 N and 3 F, Ba1 shares edges with 12 Ba, and corners with 6 Ba (Ba–O/N/F–Ba 180°). Through its 2 O, 1 N and 3 F, Ba2 shares edges with 12 Ba, and corners with 6 Ba (Ba–N/O/F–Ba 180°).", "No moments survive from a start with parallel spins."]}, "run_times": {"relaxation_and_ground_state": ["The learned potential PET-MAD, first guess at the structure, which DFT may not use (8 atoms): 17 s on 4 vCPUs (AMD EPYC).", "r²SCAN single point, 2 runs (8 atoms): 9 s (225 k-points, light settings) and 11 s (54 k-points, spin-polarised) on 4 vCPUs (AMD EPYC).", "r²SCAN single point, 2 runs (8 atoms): 7 s (225 k-points, spin-polarised, light settings) and 10 s (490 k-points) on 16 vCPUs (AMD EPYC).", "r²SCAN relaxation (8 atoms, 240 k-points, 5 steps): 6 s on 16 vCPUs (AMD EPYC).", "r²SCAN single point with band energies (8 atoms, 250 k-points, bands at 366 k-points): 11 s on 16 vCPUs (AMD EPYC).", "Together these used 12 vCPU-minutes."]}}